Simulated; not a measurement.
{"formula": "Mg4CuGa", "space_group": "I422", "property": "surface energy and work function", "of": {"face": "(1 1 0)", "terminations": ["Mg, with CuGa at 0.83 Å beneath it as cut", "2 Mg, with Mg at 1.52 Å beneath it as cut"]}, "method": {"name": "r²SCAN on a slab", "program": "dft", "known_error": "In our r²SCAN tests, work functions were 0.2 eV too low on average and up to 0.7 (37 faces of 16 crystals), and five elements' mean surface energies within 21% of measurement; compounds' are untested."}, "notes": ["The surface stress is rough: in our test on one face of a metal, it went from 0.8 to 1.9 N/m with the mesh and the thickness.", "The cut breaks 33.2 Mg–Mg (3.03 to 3.53 Å), 8.3 Mg–Cu (2.80 Å) and 8.3 Mg–Ga (2.80 Å) bonds per nm², for the two new faces together.", "The slab's two sides differ, so its energy and stress are their means, and any pair of numbers is in the order of the terminations.", "The slab is bare and stoichiometric. A learned potential (PET-OMat) chose its cut and starting positions, from which r²SCAN relaxed it, with its middle held. A reconstruction may have been missed, and no other thickness was tried."], "values": {"mean_surface_energy_J_per_m2": 0.85, "work_function_eV": [3.69, 3.89], "mean_tensile_surface_stress_averaged_over_directions_N_per_m": 1.0, "outer_atoms_move_out_from_slab_middle_A": [{"Mg": -0.11}, {"Mg": -0.07}]}, "structure": {"cell": {"a": 6.646, "c": 5.123}, "sites": [["Mg", "8j", 0.1613, 0.6613, 0.25], ["Cu", "2a", 0, 0, 0], ["Ga", "2b", 0, 0, 0.5]], "relaxed_in": "r²SCAN", "starting_structure": "a calculated one from the Alexandria database", "slab": {"atoms": 18, "thickness_A": 14.1, "surface_cell": {"a": 5.12, "b": 5.35, "gamma": 61.4}}}, "ground_state": {"method": "r²SCAN", "program": "dft", "energy_above_hull_meV_per_atom": 24, "magnetic_order": "none"}, "notes_on_the_results": {"notes": ["Another cut of this face gives 0.89 J/m², as the mean of its two sides."]}, "run_times": {"this_property": ["The learned potential PET-OMat, first guess at the structure, which DFT may not use (6 atoms): 8 s on 4 vCPUs (Intel Xeon).", "The learned potential PET-OMat, screening and relaxations of candidate slabs, 3 runs (at most 112 atoms): from 30 s (1 face) to 2.9 min (13 faces) on 16 vCPUs (AMD EPYC), summing to 4.0 min.", "r²SCAN relaxation in a fixed cell, 6 runs (cell with vacuum): from 13 s (18 atoms, 56 k-points, 4 steps) to 2.3 min (60 atoms, 24 k-points, 4 steps) on 16 vCPUs, summing to 8.2 min.", "r²SCAN single point, 9 runs: from 34 s (12 atoms, 924 k-points) to 2.4 min (60 atoms, 55 k-points, cell with vacuum) on 16 vCPUs, summing to 11 min.", "r²SCAN single point, 3 runs (6 atoms): from 83 s (1,694 k-points) to 2.1 min (1,980 k-points) on 4 vCPUs (Intel Xeon), summing to 5.0 min.", "Together these used 6.6 vCPU-hours.", "These runs were for 6 cuts of its faces together."]}}